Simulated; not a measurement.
{"formula": "Na4FeRhO6", "space_group": "C2", "property": "relaxed structure and formation energy", "method": {"name": "r²SCAN+U (U = 2.5 eV on Fe)", "program": "dft", "known_error": "On oxides and halides with a U in our tests, it missed measured formation enthalpies by 0.03 eV per atom and volumes by 1% on average. Its competing phases and elements may have used any of our builds. Put on one zero, their energies agreed within 0.13 meV per atom in nine of ten, but about one magnetic run in fifty ended in another state."}, "notes": ["A learned potential took the relaxation's first steps, and DFT finished it. No distortion of lower symmetry was looked for, except any that an order of spins or orbitals brings, so the crystal may be unstable against one.", "The hull is built from a list of measured and predicted phases of these elements, in the same method. Most of those were relaxed by a learned potential and then loosely by DFT, which in a few left the potential's cell as it was.", "The energies of the metals with a U, and of O₂, F₂ and Cl₂, each have a shift that is fitted to measured formation enthalpies.", "A label such as Na1 counts that element's sites, in the structure's order.", "The formation energy is relative to bcc Na, Fe's fitted energy, fcc Rh and O₂'s fitted energy.", "Our list of phases has no other structure of this formula, so none was compared.", "The calculation leaves out spin–orbit coupling, which is strong on Rh, and can change or remove the moments, and with them the order and any gap.", "r²SCAN+U can choose the wrong magnetic order, or give one to a crystal that really has none."], "caution": "Some of these results are doubtful; see the notes after them.", "structure": {"cell": {"a": 5.359, "b": 9.282, "c": 5.618, "beta": 109.02}, "sites": [["Na", "2a", 0, 0, 0], ["Na", "2a", 0, 0.3173, 0], ["Na", "2a", 0, 0.6572, 0], ["Na", "2b", 0, 0.1588, 0.5], ["Fe", "2b", 0, 0.825, 0.5], ["Rh", "2b", 0, 0.4914, 0.5], ["O", "4c", 0.1997, 0.6553, 0.7075], ["O", "4c", 0.2492, 0.8458, 0.2927], ["O", "4c", 0.2617, 0.9743, 0.704]], "relaxed_in": "r²SCAN+U (U = 2.5 eV on Fe)", "before_relaxation": {"source": "a guess, made by putting other elements into another crystal's structure, and relaxing or resizing it with learned potentials", "space_group": "C2", "cell": {"a": 5.269, "b": 9.123, "c": 5.556, "beta": 108.96}, "sites": [["Na", "2a", 0, 0, 0], ["Na", "2a", 0, 0.3168, 0], ["Na", "2a", 0, 0.6551, 0], ["Na", "2b", 0, 0.1574, 0.5], ["Fe", "2b", 0, 0.8249, 0.5], ["Rh", "2b", 0, 0.49, 0.5], ["O", "4c", 0.1985, 0.6671, 0.7036], ["O", "4c", 0.2325, 0.8392, 0.2976], ["O", "4c", 0.239, 0.9671, 0.7043]]}}, "values": {"formation_energy_eV_per_atom": -1.567, "energy_above_hull_meV_per_atom": 15, "band_gap_eV": 0.0, "states_at_fermi_level_per_eV_per_atom": 0.17, "unenhanced_sommerfeld_coefficient_mJ_per_K2_per_mol_of_atoms": 0.39, "density_g_per_cm3": 4.36, "volume_Å3_per_atom": 11.01, "magnetic_order": "ferrimagnetic", "kind_of_order_is_decided_in_this_method": false, "net_moment_μB_per_formula_unit": 3.0, "dimensions_of_bonding": 3, "is_polar": true, "nearest_neighbours_Å": {"Rh–O": 1.98, "Fe–O": 2.04, "Na–O": 2.23}, "neighbours": {"Na1, Na2 and Na3": "6 O at 2.23 to 2.51 Å [NaO₆ octahedron, uneven bonds, angles 75 to 105°]", "Na4": "6 O at 2.27 Å [NaO₆ octahedron, angles 80 to 99°]", "Fe": "6 O (4 at 2.04 and 2 at 2.05 Å) [FeO₆ octahedron, angles 78 to 95°]", "Rh": "6 O (2 at 1.98, 2 at 1.99 and 2 at 2.00 Å) [RhO₆ octahedron, angles 81 to 95°]", "O1, O2 and O3": "1 Rh at 1.98 to 2.00 Å, 1 Fe at 2.04 to 2.05 Å and 4 Na at 2.23 to 2.51 Å"}, "shortest_distances_of_other_pairs_Å": {"Na–Na": 2.95, "Na–Rh": 3.09, "Na–Fe": 3.09, "Fe–Rh": 3.09}, "lowest_mixture_of_other_formulas": [{"formula": "Na3RhO4", "space_group": "C2/m", "share_of_atoms": 0.667, "formation_energy_eV_per_atom": -1.474, "structure_is_from": "our own calculations"}, {"formula": "NaFeO2", "space_group": "R-3m", "share_of_atoms": 0.333, "formation_energy_eV_per_atom": -1.797, "structure_is_from": "the Materials Project"}], "energy_above_that_mixture_meV_per_atom": 15}, "notes_on_the_results": {"notes": ["The states at the Fermi level are averaged over about 0.1 eV. Its bands overlap so little that this average may be what gives it most of them, so they and the Sommerfeld coefficient are only rough.", "Through their 6 O, Na1 to Na3 each share edges with 8 Na, 2 Fe and 2 Rh, and corners with 2 Na (Na–O–Na 164 to 166°), 2 Fe and 2 Rh. Through its 6 O, Na4 shares edges with 6 Na, 3 Fe and 3 Rh, and corners with 6 Na (Na–O–Na 164 to 166°). Through its 6 O, Fe shares edges with 9 Na and 3 Rh, and corners with 6 Na. Through its 6 O, Rh shares edges with 9 Na and 3 Fe, and corners with 6 Na.", "The magnetic order is undecided, since the lowest states are too close to rank with confidence.", "Occupations of the d shells' natural orbitals, out of 1 for each spin, with U = 2.5 eV on Fe: Fe, majority 1.00 × 3, 0.98 × 2 and minority 0.27 × 2, 0.10 × 2, 0.08.", "The electrons with a U may settle in several states, and this is the lowest that a search found in this cell.", "It has no gap, as the valence and conduction bands overlap, by at least 0.04 eV.", "The crystal comes out as a metal with its U, which suits insulators: a U favours moments, and an order of charges or orbitals that would open a gap can be missed."]}, "run_times": {"relaxation_and_ground_state": ["The learned potential PET-OMat, first guess at the structure, which DFT may not use (12 atoms): 6 s on 4 vCPUs (Intel Xeon).", "r²SCAN+U single point, 5 runs (12 atoms): from 9 s (36 k-points, spin-polarised, light settings) to 34 s (84 k-points, spin-polarised) on 4 vCPUs (Intel Xeon), summing to 98 s.", "r²SCAN+U single point, 17 runs (spin-polarised): from 9 s (12 atoms, 6×6×6 k-mesh, light settings) to 72 s (24 atoms, 405 k-points) on 16 vCPUs (Intel Xeon), summing to 7.5 min.", "r²SCAN+U search for the lowest filling of the orbitals, 3 runs (12 atoms, 3×3×3 k-mesh, spin-polarised, light settings): 13 to 32 s each on 4 vCPUs (Intel Xeon), summing to 70 s.", "r²SCAN+U relaxation, 4 runs (spin-polarised): from 20 s (24 atoms, 75 k-points, 5 steps) to 44 s (12 atoms, 288 k-points, 6 steps) on 16 vCPUs, summing to 2.3 min.", "r²SCAN+U single point (12 atoms, 84 k-points, spin-polarised): 5.8 min on 4 vCPUs (Intel Xeon).", "r²SCAN+U single point with band energies, 3 runs (12 atoms, 810 k-points, spin-polarised): from 51 s (bands at 26 k-points) to 80 s (bands at 452 k-points) on 16 vCPUs (Intel Xeon), summing to 3.1 min.", "Together these used 4.0 vCPU-hours."]}}